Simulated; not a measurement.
{"formula": "CaYIrPd", "space_group": "F-43m", "property": "Bader charges", "method": {"name": "r²SCAN, with Bader's analysis of the density", "program": "our DFT code", "known_error": "In our tests on over 100 crystals, our DFT code's and VASP's mean charges of an element differed by 0.01 e in the median, and by about 0.3 e at most, in perchlorates, where our DFT code's match a calculation with all the electrons."}, "notes": ["A Bader charge is not an oxidation state: in a salt it's usually smaller, and in an alloy it also counts how the atoms share the space.", "Our own script averages the atoms' charges, and gives any maximum of the density on a bond between two like atoms of a non-metal or metalloid to those atoms.", "Electrons between the atoms, as in an electride, count as an atom's unless the density has a maximum there.", "The values leave out spin–orbit coupling."], "values": {"mean_charges_e": {"Ca": 1.3, "Y": 1.68, "Ir": -1.86, "Pd": -1.12}, "mean_basin_volumes_Å3": {"Ca": 12.2, "Y": 14.8, "Ir": 29.8, "Pd": 24.3}}, "structure": {"cell": {"a": 6.873}, "sites": [["Ca", "4a", 0, 0, 0], ["Y", "4b", 0.5, 0.5, 0.5], ["Ir", "4c", 0.25, 0.25, 0.25], ["Pd", "4d", 0.75, 0.75, 0.75]], "relaxed_in": "r²SCAN", "starting_structure": "a calculated one from the Alexandria database"}, "ground_state": {"method": "r²SCAN", "program": "our DFT code", "energy_above_hull_meV_per_atom": 77, "magnetic_order": "none"}, "run_times": {"this_property": ["Our DFT code, r²SCAN single point with Bader charges (4 atoms, 14×14×14 k-mesh): 18 s on 4 vCPUs (AMD EPYC)."]}}